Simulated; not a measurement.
{"formula": "CaRhSi", "space_group": "P2_1/c", "property": "optical response and colour of a metal", "method": {"name": "r²SCAN", "program": "dft", "known_error": "In our tests on 21 metals, its reflectance near 633 nm missed the measured one by 4 percentage points in the median, but by 19 to 28 in copper, TiN and AuAl₂, and in an earlier test by 38 in VN."}, "notes": ["The spectrum is that of independent particles, without local fields or spin–orbit coupling. The free electrons' damping isn't calculated, but taken as 0.1 eV. The transitions between bands are smeared by 0.1 eV, and their lifetimes, which would smooth peaks and dips, are left out.", "A reflectance is a flat surface's at normal incidence, and the colour is that of its mirror reflection in daylight. They and ε are means over polarisations. The film is free-standing and has that mean ε, and the sunlight is AM1.5G. The sphere is far smaller than the wavelength, and a value for a range is a mean over photon energy. The dip is the lowest clear local minimum from 390 to 750 nm, and its place is only rough.", "The lowest plasmon is taken as the first energy at which ε₁ rises through zero with an ε₂ under 2, or under 5 if that zero is sharp. The strongest peak of energy loss can lie far higher. Over 8 eV ε₁ often grazes zero, so the plasmon can be many eV wide, and another zero could have counted. Its energy hasn't been tested against measurement."], "caution": "The crystal's structure or ground state is in some doubt; see the notes after the results.", "structure": {"cell": {"a": 5.827, "b": 5.694, "c": 7.593, "beta": 114.38}, "sites": [["Ca", "4e", 0.2007, 0.1303, 0.3855], ["Rh", "4e", 0.3927, 0.6118, 0.3068], ["Si", "4e", 0.2378, 0.6269, 0.5437]], "relaxed_in": "r²SCAN", "starting_structure": "a calculated one from the Alexandria database"}, "values": {"unscreened_plasma_energy_of_free_electrons_eV": 2.53, "least_unscreened_plasma_energy_over_polarisations_eV": 1.79, "polarisation_of_plasmon_and_onset": "in the direction in which the crystal conducts best", "lowest_plasmon_eV": 14.55, "interband_onset_eV": null, "reflectance_percent": {"450 nm": 49, "550 nm": 45, "633 nm": 51, "650 nm": 51}, "permittivity_at_633_nm": {"ε1": -0.68, "ε2": 16}, "dip_in_reflectance": {"wavelength_nm": 520, "reflectance_percent": 45}, "interband_ε2": {"0.5 eV": 50, "0.75 eV": 40, "1 eV": 36, "1.25 eV": 23, "1.5 eV": 18, "2 eV": 15, "3 eV": 12, "5 eV": 5.1}, "plasmonic_quality_−ε1/ε2_at_633_nm": 0.04, "colour_CIELAB": {"L*": 74, "a*": 5, "b*": -2, "C*": 5}, "sunlight_absorbed_by_an_opaque_piece_percent": 47, "daylight_through_a_10_nm_film_percent": 32, "width_of_hyperbolic_range_eV": 0.0, "absorption_of_a_small_sphere_in_water_um2_per_um3": {"400 to 700 nm": 18, "700 to 1350 nm": 6.6}, "mean_interband_ε2_from_800_to_2500_nm": 32}, "ground_state": {"method": "r²SCAN", "program": "dft", "energy_above_hull_meV_per_atom": 50, "magnetic_order": "none"}, "notes_on_the_results": {"notes": ["The free electrons' plasma energy is 2.53 eV (2.9 along b, 2.7 at 25° from a and 1.8 at 50° from c). The plasmon is given for light polarised in the direction in which the crystal conducts best. That polarisation's ε₁ first rises through zero at 0.63 eV, but with an ε₂ of 38 that is too damped to count as a plasmon. The lowest zero that is sharp, or has little loss, is the plasmon at 14.55 eV.", "For light polarised in the direction in which the crystal conducts best, the ε₂ of the transitions between bands is already over 1 at 0.3 eV, the lowest energy that is looked at, so no onset is given. A clear window, in which it stays under 1 just above the plasmon, is looked for only where the plasmon lies under 5 eV.", "At 633 nm, by axis, ε is −4.0 + 18i at 11° from c, −1.8 + 14i along b and 3.8 + 15i at 35° from a. Depending on the polarisation, the reflectance runs from 46 to 56%, a contrast of 10 points.", "The absorption of a small sphere of it in water has no strong, clear peak between 0.5 and 5 eV, but rises to 74 μm² per μm³ by 5 eV. The sphere's plasmon needs ε₁ near −3.5 and a small ε₂.", "From 1.35 eV to 3.44 eV, ε₁ is negative for one polarisation and positive for another, and that is the widest of several such stretches. But to count as hyperbolic it has to be larger in size than ε₂ in both, and no such range is 0.05 eV wide. Within that stretch it comes nearest at 2.76 eV, where ε is −3.7 + 15i at 9° from c and 3.3 + 14i nearly perpendicular to the bc plane.", "The remaining notes are on the crystal's structure and ground state.", "Another structure of this formula, one built by analogy with a form of CaCoSi, in space group P4/nmm, lies 38 meV per atom below the crystal."]}, "run_times": {"this_property": ["r²SCAN single point with independent-particle optics (12 atoms, 280 k-points, 140-point k-mesh for the optics, 171 bands, k·p interpolation between the k-points): 52 s on 16 vCPUs (Intel Xeon)."]}}